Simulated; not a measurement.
{"formula": "Bi2Te3", "space_group": "R-3m", "property": "sound speeds, the Debye temperature, and rough estimates of the thermal conductivity", "method": {"name": "Christoffel's equation for sound, starting from the crystal as relaxed in MS2", "program": "VASP 6.6.1", "run_in": "MS2", "by_quantity": ["Debye temperature, longitudinal speed of sound, transverse speed of sound: MS2, from the elastic constants"], "in_general": "The elastic constants, from strained cells in the ground state's own method, give the speeds and the Debye temperature. Cahill's model gives the conductivity of a glass, and Slack's formula a rough one for the crystal, with no scattering calculated and the anharmonicity guessed from Poisson's ratio. In our test on 51 measured crystals, with r²SCAN's elastic constants, Slack's was typically off by a factor of 2.6, either way. The ground state's own program gives the stresses. Our own scripts fit the elastic constants to them, and apply the published formulas.", "caveats": ["MS2 has no long-range dispersion forces, so any speed that rests on contacts between neutral layers, chains or molecules is unsure."]}, "notes": ["MS2 has no long-range dispersion forces, so any speed that rests on contacts between neutral layers, chains or molecules is unsure."], "structure": {"cell": {"a": 4.368, "c": 31.734}, "sites": [["Bi", "6c", 0, 0, 0.3971], ["Te", "3a", 0, 0, 0], ["Te", "6c", 0, 0, 0.2156]], "relaxed_in": "MS2", "starting_structure": "a measured one from the Crystallography Open Database"}, "values": {"longitudinal_sound_speed_of_a_polycrystal_in_km/s": 2.07, "shear_sound_speed_of_a_polycrystal_in_km/s": 1.31, "Debye_mean_of_the_sound_speeds_in_km/s": 1.33, "highest_sound_speed_in_any_direction_in_km/s": 2.85, "lowest_sound_speed_in_any_direction_in_km/s": 0.89, "acoustic_impedance_of_a_polycrystal_in_MRayl": 15.7, "Debye_temperature_from_the_elastic_constants_in_K": 121, "least_lattice_thermal_conductivity_at_300_K_by_Cahill's_model_in_W/(m_K)": 0.24, "lattice_thermal_conductivity_at_300_K_by_Slack's_formula_in_W/(m_K)": 2.7}, "notes_on_the_results": {"notes": ["Sound, from the elastic constants by VASP's MS2: in a polycrystal 2.07 km/s lengthwise and 1.31 in shear, from a bulk modulus of 15.1 GPa, a shear modulus of 13.1 GPa and a density of 7.61 g/cm³. Its acoustic impedance is 15.7 MRayl.", "The three waves' speeds in km/s are 2.78, 1.84 and 1.10 along a; 1.29, 1.29 and 1.14 along c. Over all directions they range from 0.89 to 2.85.", "Debye temperature: 121 K, from a mean speed of 1.33 km/s, which is over the single crystal's directions and weights the slowest waves most.", "Cahill's model gives 0.24 W/(m K) at 300 K for the conductivity that its lattice would have as a glass, which is roughly the least that it could have.", "Slack's formula gives 2.7 W/(m K) at 300 K, for 5 atoms in the primitive cell and a Grüneisen parameter of 1.16, which is only guessed from Poisson's ratio, 0.16. No scattering of phonons was calculated."]}, "run_times": {"this_calculation": ["The learned potential PET-OMat, finite-difference Hessian to precondition DFT's relaxation, 5 runs (5 atoms): 9 to 10 s each on 4 vCPUs (AMD EPYC), summing to 46 s.", "VASP, MS2 relaxation in a fixed cell for the elastic constants, 5 runs (5 atoms, 392 k-points): from 1.7 min to 5.5 min (both of those: 3 steps) on 16 vCPUs (AMD EPYC), summing to 20 min.", "VASP, MS2 single point for the elastic constants (5 atoms, 392 k-points): 97 s on 4 vCPUs (AMD EPYC).", "Together these used 5.4 vCPU-hours."]}}